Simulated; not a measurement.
{"formula": "ZnPtF5", "space_group": "C2/c", "property": "electric field gradients and quadrupole couplings", "method": {"name": "r²SCAN", "program": "dft", "known_error": "In our tests on 74 crystals, none a known magnet or with a U, 83 quadrupole couplings lay typically 10% from the measured ones, but small ones can be far off, and in four salts with nearly degenerate d orbitals Fe's Mössbauer splittings were mostly 1.6 to 3 times too large."}, "notes": ["The gradients are for atoms at rest. Vzz is the tensor's principal value of largest size. A coupling is the size of eQVzz/h, for the isotope's tabulated quadrupole moment Q (Stone, IAEA, INDC(NDS)-0833, 2021). A site's number counts its element's sites in the structure's order.", "Spin–orbit coupling is left out, which can move the gradients at and beside Pt. In our tests it moved some heavy elements' by next to nothing, and Bi's in Bi₂Se₃ by over half.", "The gradients are those of the magnetic state, whose order, uneven filling of the orbitals or slight distortion can give a site a gradient or an asymmetry that the structure's symmetry forbids. Where it makes a site's atoms differ, the largest is given. An NQR line leaves out the hyperfine field of that order, which would split it.", "The remaining notes are on the crystal's structure and ground state.", "With spin–orbit coupling a gap in r²SCAN is usually too narrow, so it needn't be nearer the real one than the gap without.", "The magnetic orders were compared without spin–orbit coupling, which is strong on Pt, and can change which is lowest.", "r²SCAN can choose the wrong magnetic order, or give one to a crystal that really has none."], "caution": "The crystal's structure or ground state is in some doubt; see the notes after the results.", "structure": {"cell": {"a": 8.155, "b": 6.484, "c": 8.12, "beta": 112.82}, "sites": [["Zn", "4e", 0, 0.1015, 0.25], ["Pt", "4c", 0.25, 0.25, 0], ["F", "4e", 0, 0.7879, 0.25], ["F", "8f", 0.1172, 0.302, 0.1535], ["F", "8f", 0.1896, 0.0454, 0.4908]], "relaxed_in": "r²SCAN", "starting_structure": "a calculated one from the Alexandria database"}, "values": {"sites": {"Zn": {"Vzz_1e21_V_per_m2": 3.5, "asymmetry": 0.36, "Vzz_axis": "at 44° to its shortest bond (to F)", "isotope": "67Zn", "quadrupole_coupling_size_MHz": 10.3, "highest_NQR_line_MHz": 3.02}, "Pt": {"Vzz_1e21_V_per_m2": null}, "F1": {"Vzz_1e21_V_per_m2": 14.4, "asymmetry": 0.76}, "F2": {"Vzz_1e21_V_per_m2": 18.3, "asymmetry": 0.42}, "F3": {"Vzz_1e21_V_per_m2": 16.3, "asymmetry": 0.48}}}, "ground_state": {"method": "r²SCAN", "program": "dft", "energy_above_hull_meV_per_atom": 133, "magnetic_order": "antiferromagnetic"}, "notes_on_the_results": {"notes": ["In 10²¹ V/m², Vzz comes out as −10.8 (asymmetry 0.53) at Pt. That isn't given as a value, since it's what is left of large parts that cancel, on which our codes have disagreed.", "The remaining notes are on the crystal's structure and ground state.", "Another structure of this formula, one built by analogy with a form of ZnNiF₅, in space group P-1, lies 34 meV per atom below the crystal.", "Without a U, the gap in r²SCAN of a compound with moments on an open d shell can be several times too narrow."]}, "run_times": {"this_property": ["r²SCAN single point with electric field gradients (14 atoms, 192 k-points, spin-polarised): 29 s on 16 vCPUs (AMD EPYC)."]}}